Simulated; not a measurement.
{"material": "amorphous Ti₁O₁.₇₁N₀.₁₉ on InGaAs₂", "family": "amorphous insulators on silicon, germanium and other cubic channels", "design": {"channel": "InGaAs2", "host": "Ti", "guest": null, "share": 0.5, "nitrogen": 0.1}, "what": "one periodic stack of amorphous Ti₁O₁.₇₁N₀.₁₉ and InGaAs₂(001), with two interfaces", "formula": "Ga24In24Ti50As40N10O97", "method": "A stack is periodic, with two abrupt interfaces on InGaAs₂(001), and has no native oxide, interlayer, hydrogen or fixed charge. Both of the channel's faces end in Ga and In. The insulator has just enough extra anions to take the electrons of the faces' cut bonds. The channel is an unstrained, ordered cell of eight atoms, and not a random alloy. The insulator was melted and quenched between the faces by the learned potential PET-MAD, with every mass set to 25 u, under restraints that keep the channel whole, its back bonds free of anions, the anions apart and the film unpolarised. Then r²SCAN relaxed it for up to about eight steps at one k-point, with the channel's inner planes held, and lined up the two sides by the potentials at their atoms. The insulator's edges are medians over 6 cells of the glass alone, which PET-MAD quenched and r²SCAN relaxed. They are from PBE0 with 1/ε∞ of exact exchange, in one snapshot of PET-MAD's zero-point and 300 K vibrations. The channel's edges are HSE06's at r²SCAN's lattice, with the valence edge raised as spin–orbit coupling raises r²SCAN's. The code is our DFT code, but for the channel's lattice and spin–orbit shift and the glass's ε∞, which are VASP's.", "check_against_measurements": {"summary": "This method failed its check, against internal photoemission from one group on 12 channels and photoemission from seven groups on silicon. Between channels, a change in the insulator's conduction edge over the channel's valence edge was 0.68 eV off (root mean square), where 0.5 was allowed and predicting no change gives 0.70. A change of insulator was 0.69 eV off for electrons, against 0.64, and 0.87 for holes, against 0.92. Without silica, both were about twice as far off as predicting no change. Against internal photoemission, the conduction edges of insulators other than silica lay 0.5 eV too low on silicon, on average, and 0.5 eV too high on germanium. Barriers for holes were 0.7 eV too high on average, and Al₂O₃'s and HfO₂'s on silicon 0.9 to 2.3 eV too high. Nine of the alloy channels weren't compared, SiGe among them. The channel's gap, which the barrier for electrons subtracts, is unchecked, as are the density, the permittivity and the bonds.", "properties": {}}, "caveats": ["The potential feels no long-range field, and it sets where the ions near the interface end up, and so the interface's dipole. Melting eight pairs again in r²SCAN moved their mean barriers by up to 0.7 eV, and the standard errors leave that out.", "A stack has a gap if r²SCAN gives it over 0.3 eV at its one k-point. The others are averaged in, and the mean is unsound if they are the majority.", "By our own rule, a cell is partly crystallised if its cations' strongest Bragg peak is over half a perfect crystal's. Glassy ones have 0.15 to 0.4 of it, and some lie between.", "The hybrid's gaps of these glasses can miss those of real films by about 2 eV either way. Silica's is 9.9 eV against a measured 8.9 (Afanas'ev and Stesmans, 2000)."], "this_stack": {"electron_barrier_ev": 1.271, "hole_barrier_ev": 2.12, "r2scan_gap_at_one_k_point_ev": 1.453}, "mean_of_all_stacks": {"electron_barrier_ev": 1.251, "hole_barrier_ev": 2.14, "percent_with_a_gap": 100.0}, "partly_crystallised": false, "strongest_bragg_peak_of_the_cations": 0.205, "mean_atom_of_the_channel_faces": {"bonds_to_insulator_anions": 2.188, "bonds_to_insulator_cations": 0.562, "bonds_along_the_face": 0.0, "share_with_under_four_bonds": 0.062}, "largest_force_left_ev_angstrom": 0.27, "quench_ps": 14.4, "structure_from_learned_potential": {"lattice_angstrom": [[11.782, 0.0, 0.0], [0.0, 11.782, 0.0], [0.0, 0.0, 32.18]], "sites_fractional": [["Ga", 0.9605, 0.9938, 0.442], ["In", 0.2644, 0.2677, 0.4591], ["Ga", 0.0094, 0.4753, 0.4492], ["In", 0.2955, 0.8057, 0.465], ["Ga", 0.5201, 0.0035, 0.4596], ["In", 0.7468, 0.2748, 0.4743], ["Ga", 0.47, 0.4982, 0.4536], ["In", 0.7716, 0.7755, 0.4562], ["As", 0.1261, 0.362, 0.4037], ["As", 0.3928, 0.1282, 0.4157], ["As", 0.1174, 0.8763, 0.416], ["As", 0.3776, 0.6456, 0.4129], ["As", 0.6128, 0.3752, 0.4162], ["As", 0.8689, 0.1511, 0.4096], ["As", 0.6197, 0.875, 0.4098], ["As", 0.8936, 0.6266, 0.4148], ["Ga", 0.9994, 0.2472, 0.3627], ["In", 0.2526, 0.0058, 0.3684], ["Ga", 0.0037, 0.7501, 0.3667], ["In", 0.253, 0.5062, 0.3655], ["Ga", 0.5013, 0.2504, 0.3675], ["In", 0.7519, 0.0046, 0.3653], ["Ga", 0.5036, 0.7522, 0.3653], ["In", 0.7505, 0.5013, 0.3689], ["As", 0.1151, 0.125, 0.3203], ["As", 0.385, 0.375, 0.3203], ["As", 0.1151, 0.625, 0.3203], ["As", 0.385, 0.875, 0.3203], ["As", 0.6151, 0.125, 0.3203], ["As", 0.885, 0.375, 0.3203], ["As", 0.6151, 0.625, 0.3203], ["As", 0.885, 0.875, 0.3203], ["Ga", 0.0, 0.0, 0.2746], ["In", 0.25, 0.25, 0.2746], ["Ga", 0.0, 0.5, 0.2746], ["In", 0.25, 0.75, 0.2746], ["Ga", 0.5, 0.0, 0.2746], ["In", 0.75, 0.25, 0.2746], ["Ga", 0.5, 0.5, 0.2746], ["In", 0.75, 0.75, 0.2746], ["As", 0.1151, 0.375, 0.2288], ["As", 0.385, 0.125, 0.2288], ["As", 0.1151, 0.875, 0.2288], ["As", 0.385, 0.625, 0.2288], ["As", 0.6151, 0.375, 0.2288], ["As", 0.885, 0.125, 0.2288], ["As", 0.6151, 0.875, 0.2288], ["As", 0.885, 0.625, 0.2288], ["Ga", 0.0, 0.25, 0.1831], ["In", 0.25, 0.0, 0.1831], ["Ga", 0.0, 0.75, 0.1831], ["In", 0.25, 0.5, 0.1831], ["Ga", 0.5, 0.25, 0.1831], ["In", 0.75, 0.0, 0.1831], ["Ga", 0.5, 0.75, 0.1831], ["In", 0.75, 0.5, 0.1831], ["As", 0.1151, 0.125, 0.1373], ["As", 0.385, 0.375, 0.1373], ["As", 0.1151, 0.625, 0.1373], ["As", 0.385, 0.875, 0.1373], ["As", 0.6151, 0.125, 0.1373], ["As", 0.885, 0.375, 0.1373], ["As", 0.6151, 0.625, 0.1373], ["As", 0.885, 0.875, 0.1373], ["Ga", 0.0026, 0.0041, 0.0905], ["In", 0.2455, 0.2533, 0.0888], ["Ga", 0.0051, 0.4982, 0.0916], ["In", 0.2475, 0.7521, 0.0903], ["Ga", 0.4979, 0.0001, 0.091], ["In", 0.7457, 0.2537, 0.0896], ["Ga", 0.4994, 0.5005, 0.0887], ["In", 0.757, 0.7417, 0.0931], ["As", 0.1131, 0.3834, 0.04], ["As", 0.3773, 0.1213, 0.044], ["As", 0.1198, 0.8855, 0.0426], ["As", 0.3852, 0.6358, 0.0419], ["As", 0.6127, 0.3758, 0.0414], ["As", 0.8861, 0.129, 0.0436], ["As", 0.6199, 0.8669, 0.0506], ["As", 0.8935, 0.622, 0.047], ["Ga", 0.9669, 0.2802, 0.9978], ["In", 0.2822, 0.972, 0.9921], ["Ga", 0.9873, 0.7682, 0.0036], ["In", 0.2686, 0.4968, 0.9948], ["Ga", 0.5009, 0.2327, 0.9977], ["In", 0.7521, 0.9897, 0.0048], ["Ga", 0.4966, 0.7763, 0.9977], ["In", 0.7569, 0.5044, 0.9999], ["O", 0.9516, 0.4838, 0.9044], ["Ti", 0.5057, 0.382, 0.5299], ["O", 0.7548, 0.6187, 0.7914], ["O", 0.7152, 0.1539, 0.8163], ["Ti", 0.1156, 0.0722, 0.6028], ["Ti", 0.9673, 0.2286, 0.7286], ["O", 0.3718, 0.5784, 0.7558], ["O", 0.4788, 0.0182, 0.5683], ["O", 0.4145, 0.1734, 0.8221], ["O", 0.1171, 0.6793, 0.5794], ["N", 0.8631, 0.1691, 0.5125], ["Ti", 0.9853, 0.9363, 0.7422], ["O", 0.4332, 0.4301, 0.6584], ["N", 0.1415, 0.8003, 0.6464], ["O", 0.7777, 0.3785, 0.8061], ["Ti", 0.071, 0.3721, 0.6026], ["N", 0.7039, 0.6381, 0.9589], ["Ti", 0.9071, 0.3414, 0.9157], ["Ti", 0.6196, 0.0253, 0.6095], ["Ti", 0.8638, 0.2427, 0.8312], ["O", 0.3467, 0.2784, 0.6154], ["Ti", 0.2407, 0.5216, 0.7832], ["N", 0.9816, 0.3103, 0.8594], ["O", 0.8997, 0.3806, 0.725], ["Ti", 0.4048, 0.7014, 0.713], ["O", 0.9252, 0.583, 0.7327], ["Ti", 0.7675, 0.9957, 0.8115], ["O", 0.6513, 0.7535, 0.8928], ["O", 0.4764, 0.9101, 0.8873], ["O", 0.2049, 0.4299, 0.5674], ["Ti", 0.5817, 0.8501, 0.8477], ["Ti", 0.7464, 0.3417, 0.6842], ["O", 0.5164, 0.7277, 0.8255], ["O", 0.9912, 0.3853, 0.652], ["O", 0.9394, 0.2168, 0.7818], ["O", 0.0311, 0.6067, 0.6693], ["Ti", 0.7643, 0.7761, 0.9387], ["Ti", 0.8115, 0.4968, 0.7633], ["N", 0.744, 0.8466, 0.8318], ["O", 0.6028, 0.0885, 0.891], ["O", 0.0507, 0.8838, 0.8827], ["O", 0.7709, 0.3122, 0.8823], ["O", 0.1223, 0.5197, 0.485], ["O", 0.2507, 0.9027, 0.9335], ["Ti", 0.4225, 0.3569, 0.8278], ["O", 0.7505, 0.373, 0.6289], ["N", 0.368, 0.4036, 0.4863], ["O", 0.7338, 0.042, 0.6468], ["O", 0.1578, 0.0979, 0.8514], ["Ti", 0.0252, 0.4635, 0.8529], ["O", 0.3787, 0.8283, 0.6718], ["Ti", 0.4898, 0.5985, 0.7955], ["O", 0.7127, 0.0153, 0.5638], ["O", 0.6065, 0.2836, 0.6878], ["O", 0.5591, 0.5307, 0.5015], ["O", 0.7471, 0.5503, 0.566], ["O", 0.5404, 0.4632, 0.9157], ["O", 0.4541, 0.2345, 0.5366], ["Ti", 0.013, 0.6559, 0.7788], ["Ti", 0.2798, 0.0891, 0.8172], ["O", 0.4507, 0.4498, 0.5725], ["O", 0.8493, 0.3722, 0.9737], ["Ti", 0.6803, 0.4118, 0.8502], ["O", 0.1098, 0.3016, 0.7171], ["Ti", 0.2266, 0.842, 0.7755], ["Ti", 0.98, 0.2846, 0.5187], ["O", 0.7688, 0.7112, 0.6899], ["Ti", 0.0424, 0.8057, 0.6016], ["O", 0.37, 0.5365, 0.8319], ["N", 0.4479, 0.9124, 0.9705], ["O", 0.9583, 0.5134, 0.8053], ["O", 0.6486, 0.0799, 0.4804], ["O", 0.8951, 0.0641, 0.8435], ["O", 0.8704, 0.7286, 0.8987], ["O", 0.3901, 0.3712, 0.9844], ["O", 0.6971, 0.7377, 0.5108], ["O", 0.5896, 0.9857, 0.8148], ["O", 0.5608, 0.2991, 0.8503], ["Ti", 0.9186, 0.7356, 0.6833], ["Ti", 0.3322, 0.4468, 0.6163], ["Ti", 0.3755, 0.8271, 0.9189], ["O", 0.9967, 0.7734, 0.7381], ["Ti", 0.6333, 0.6296, 0.54], ["O", 0.3126, 0.6199, 0.5218], ["O", 0.2279, 0.1389, 0.7672], ["O", 0.0019, 0.0772, 0.7155], ["O", 0.5204, 0.6632, 0.6683], ["Ti", 0.2364, 0.8994, 0.6732], ["O", 0.0031, 0.2447, 0.944], ["O", 0.172, 0.6898, 0.7892], ["O", 0.8362, 0.2015, 0.6934], ["O", 0.7013, 0.5571, 0.8689], ["O", 0.2962, 0.9386, 0.8124], ["O", 0.0573, 0.7229, 0.9553], ["O", 0.8578, 0.9286, 0.479], ["Ti", 0.4227, 0.3645, 0.9278], ["Ti", 0.2524, 0.2658, 0.7387], ["O", 0.9121, 0.9018, 0.6884], ["O", 0.5745, 0.8849, 0.6271], ["O", 0.0662, 0.9443, 0.576], ["O", 0.1326, 0.5046, 0.745], ["O", 0.8451, 0.9696, 0.7649], ["O", 0.1073, 0.6194, 0.8779], ["O", 0.673, 0.345, 0.5345], ["O", 0.547, 0.6906, 0.5803], ["Ti", 0.7718, 0.0412, 0.5133], ["O", 0.3593, 0.8022, 0.753], ["Ti", 0.3539, 0.9441, 0.545], ["O", 0.3631, 0.2319, 0.7021], ["O", 0.5533, 0.6708, 0.7452], ["O", 0.2864, 0.4979, 0.9286], ["Ti", 0.1838, 0.6327, 0.649], ["O", 0.2671, 0.6464, 0.6941], ["O", 0.1879, 0.4646, 0.6435], ["O", 0.1229, 0.2651, 0.4993], ["O", 0.0673, 0.9321, 0.7953], ["O", 0.2331, 0.8306, 0.5264], ["O", 0.1763, 0.4695, 0.8338], ["N", 0.7072, 0.4829, 0.716], ["O", 0.4697, 0.2211, 0.9396], ["O", 0.3645, 0.8252, 0.5864], ["O", 0.2715, 0.0745, 0.5631], ["O", 0.9114, 0.3763, 0.4768], ["Ti", 0.0296, 0.7379, 0.9017], ["Ti", 0.0236, 0.466, 0.7002], ["Ti", 0.482, 0.768, 0.6234], ["Ti", 0.6472, 0.6244, 0.7029], ["O", 0.5552, 0.4636, 0.8073], ["O", 0.9735, 0.0795, 0.6298], ["Ti", 0.573, 0.1352, 0.8409], ["O", 0.35, 0.3454, 0.8747], ["O", 0.098, 0.2258, 0.5891], ["O", 0.3151, 0.3637, 0.7786], ["Ti", 0.4645, 0.2764, 0.6629], ["Ti", 0.8754, 0.0529, 0.6692], ["O", 0.9127, 0.7625, 0.6259], ["Ti", 0.2619, 0.5692, 0.8788], ["Ti", 0.7912, 0.7, 0.8413], ["O", 0.1742, 0.9105, 0.7263], ["O", 0.6094, 0.1052, 0.9843], ["Ti", 0.0401, 0.9977, 0.8462], ["O", 0.6839, 0.9216, 0.9454], ["O", 0.2133, 0.0321, 0.6448], ["O", 0.5214, 0.1564, 0.6243], ["Ti", 0.2651, 0.7112, 0.5632], ["N", 0.9426, 0.3838, 0.565], ["O", 0.9409, 0.7243, 0.8215], ["O", 0.3174, 0.6183, 0.6118], ["Ti", 0.5589, 0.0151, 0.9413], ["Ti", 0.2417, 0.4817, 0.5157], ["O", 0.3159, 0.7082, 0.8857], ["Ti", 0.4021, 0.1603, 0.5808], ["O", 0.8583, 0.8387, 0.9809], ["Ti", 0.7828, 0.4043, 0.5742], ["Ti", 0.596, 0.6137, 0.9184], ["N", 0.4088, 0.9281, 0.4898], ["O", 0.477, 0.6986, 0.945]]}, "structure_after_r2scan": {"lattice_angstrom": [[11.782, 0.0, 0.0], [0.0, 11.782, 0.0], [0.0, 0.0, 32.18]], "sites_fractional": [["Ga", 0.9572, 0.9937, 0.4436], ["In", 0.2608, 0.2573, 0.4587], ["Ga", 0.0079, 0.472, 0.4504], ["In", 0.2899, 0.8057, 0.4644], ["Ga", 0.5154, 0.0024, 0.4591], ["In", 0.7446, 0.2639, 0.472], ["Ga", 0.4682, 0.489, 0.4547], ["In", 0.7689, 0.7694, 0.456], ["As", 0.1254, 0.3606, 0.4044], ["As", 0.392, 0.1255, 0.4142], ["As", 0.1135, 0.8751, 0.4165], ["As", 0.3778, 0.6425, 0.415], ["As", 0.6109, 0.3714, 0.4158], ["As", 0.8677, 0.1485, 0.4086], ["As", 0.6166, 0.871, 0.4106], ["As", 0.8943, 0.6239, 0.4152], ["Ga", 0.9993, 0.2473, 0.3627], ["In", 0.2498, 0.0027, 0.3682], ["Ga", 0.002, 0.7486, 0.3666], ["In", 0.2531, 0.5063, 0.3664], ["Ga", 0.5008, 0.2498, 0.3668], ["In", 0.7483, 0.0008, 0.3656], ["Ga", 0.5009, 0.7492, 0.3657], ["In", 0.7494, 0.4996, 0.3692], ["As", 0.1151, 0.125, 0.3203], ["As", 0.385, 0.375, 0.3203], ["As", 0.1151, 0.625, 0.3203], ["As", 0.385, 0.875, 0.3203], ["As", 0.6151, 0.125, 0.3203], ["As", 0.885, 0.375, 0.3203], ["As", 0.6151, 0.625, 0.3203], ["As", 0.885, 0.875, 0.3203], ["Ga", 0.0, 0.0, 0.2746], ["In", 0.25, 0.25, 0.2746], ["Ga", 0.0, 0.5, 0.2746], ["In", 0.25, 0.75, 0.2746], ["Ga", 0.5, 0.0, 0.2746], ["In", 0.75, 0.25, 0.2746], ["Ga", 0.5, 0.5, 0.2746], ["In", 0.75, 0.75, 0.2746], ["As", 0.1151, 0.375, 0.2288], ["As", 0.385, 0.125, 0.2288], ["As", 0.1151, 0.875, 0.2288], ["As", 0.385, 0.625, 0.2288], ["As", 0.6151, 0.375, 0.2288], ["As", 0.885, 0.125, 0.2288], ["As", 0.6151, 0.875, 0.2288], ["As", 0.885, 0.625, 0.2288], ["Ga", 0.0, 0.25, 0.1831], ["In", 0.25, 0.0, 0.1831], ["Ga", 0.0, 0.75, 0.1831], ["In", 0.25, 0.5, 0.1831], ["Ga", 0.5, 0.25, 0.1831], ["In", 0.75, 0.0, 0.1831], ["Ga", 0.5, 0.75, 0.1831], ["In", 0.75, 0.5, 0.1831], ["As", 0.1151, 0.125, 0.1373], ["As", 0.385, 0.375, 0.1373], ["As", 0.1151, 0.625, 0.1373], ["As", 0.385, 0.875, 0.1373], ["As", 0.6151, 0.125, 0.1373], ["As", 0.885, 0.375, 0.1373], ["As", 0.6151, 0.625, 0.1373], ["As", 0.885, 0.875, 0.1373], ["Ga", 0.002, 0.0036, 0.0909], ["In", 0.244, 0.2543, 0.0895], ["Ga", 0.0041, 0.4978, 0.0924], ["In", 0.2458, 0.7529, 0.0909], ["Ga", 0.4972, 0.9999, 0.092], ["In", 0.7468, 0.2526, 0.0901], ["Ga", 0.4987, 0.501, 0.0901], ["In", 0.7565, 0.742, 0.0935], ["As", 0.1103, 0.3829, 0.0414], ["As", 0.3731, 0.1175, 0.0466], ["As", 0.1164, 0.8837, 0.0432], ["As", 0.3857, 0.6352, 0.044], ["As", 0.6087, 0.3736, 0.0433], ["As", 0.8878, 0.1292, 0.044], ["As", 0.6183, 0.8676, 0.0522], ["As", 0.8917, 0.6202, 0.0483], ["Ga", 0.9658, 0.2808, 0.9986], ["In", 0.2778, 0.9713, 0.9939], ["Ga", 0.9829, 0.7651, 0.0047], ["In", 0.2675, 0.4946, 0.9986], ["Ga", 0.4957, 0.2295, 0.0017], ["In", 0.7505, 0.9909, 0.007], ["Ga", 0.4933, 0.7778, 0.0005], ["In", 0.7534, 0.5009, 0.003], ["O", 0.9456, 0.4859, 0.9038], ["Ti", 0.5094, 0.3627, 0.5293], ["O", 0.7809, 0.6145, 0.7951], ["O", 0.7193, 0.1518, 0.8213], ["Ti", 0.1356, 0.0545, 0.6112], ["Ti", 0.965, 0.2199, 0.7297], ["O", 0.3656, 0.6017, 0.7648], ["O", 0.4822, 0.0017, 0.5687], ["O", 0.4153, 0.1523, 0.8287], ["O", 0.133, 0.6647, 0.588], ["N", 0.8626, 0.1572, 0.5104], ["Ti", 0.9764, 0.9304, 0.7444], ["O", 0.4433, 0.4156, 0.6588], ["N", 0.1524, 0.7818, 0.6571], ["O", 0.7836, 0.3728, 0.8071], ["Ti", 0.0784, 0.3553, 0.6048], ["N", 0.6941, 0.636, 0.964], ["Ti", 0.9038, 0.3426, 0.9169], ["Ti", 0.6236, 0.0075, 0.6099], ["Ti", 0.8691, 0.233, 0.8333], ["O", 0.3548, 0.2632, 0.6179], ["Ti", 0.2393, 0.5219, 0.7856], ["N", 0.985, 0.3064, 0.862], ["O", 0.8999, 0.3716, 0.7265], ["Ti", 0.4089, 0.6926, 0.7113], ["O", 0.9339, 0.5709, 0.7345], ["Ti", 0.7692, 0.9929, 0.8169], ["O", 0.646, 0.7477, 0.8968], ["O", 0.4736, 0.9093, 0.8902], ["O", 0.2101, 0.4096, 0.5679], ["Ti", 0.5831, 0.8512, 0.8526], ["Ti", 0.7472, 0.3313, 0.6842], ["O", 0.5226, 0.7313, 0.8266], ["O", 0.9935, 0.3853, 0.6526], ["O", 0.9418, 0.2092, 0.7841], ["O", 0.0482, 0.595, 0.6749], ["Ti", 0.7552, 0.7745, 0.9435], ["Ti", 0.817, 0.4854, 0.7637], ["N", 0.7481, 0.843, 0.8386], ["O", 0.6016, 0.0886, 0.8949], ["O", 0.046, 0.8735, 0.888], ["O", 0.7719, 0.3099, 0.8839], ["O", 0.1188, 0.5054, 0.4887], ["O", 0.2473, 0.8987, 0.9357], ["Ti", 0.4235, 0.3704, 0.8317], ["O", 0.7511, 0.3651, 0.629], ["N", 0.3688, 0.389, 0.4866], ["O", 0.736, 0.0286, 0.6473], ["O", 0.1636, 0.0804, 0.8553], ["Ti", 0.0316, 0.4567, 0.8555], ["O", 0.3889, 0.8058, 0.6679], ["Ti", 0.495, 0.6018, 0.7982], ["O", 0.7158, 0.0054, 0.564], ["O", 0.6096, 0.2696, 0.6888], ["O", 0.5625, 0.513, 0.5018], ["O", 0.7638, 0.5293, 0.5611], ["O", 0.5335, 0.4592, 0.925], ["O", 0.455, 0.2175, 0.5376], ["Ti", 0.9932, 0.6533, 0.7865], ["Ti", 0.2805, 0.0812, 0.8183], ["O", 0.4589, 0.4303, 0.5728], ["O", 0.8497, 0.3744, 0.9754], ["Ti", 0.6833, 0.4073, 0.8497], ["O", 0.1047, 0.2854, 0.7156], ["Ti", 0.2051, 0.837, 0.7761], ["Ti", 0.9771, 0.273, 0.5152], ["O", 0.775, 0.6966, 0.6928], ["Ti", 0.06, 0.7926, 0.6102], ["O", 0.3846, 0.5321, 0.8385], ["N", 0.4435, 0.9135, 0.9733], ["O", 0.9738, 0.4997, 0.8053], ["O", 0.6443, 0.0775, 0.4806], ["O", 0.8994, 0.0601, 0.8481], ["O", 0.8606, 0.7197, 0.9058], ["O", 0.3795, 0.3602, 0.9891], ["O", 0.6966, 0.7245, 0.5105], ["O", 0.5955, 0.9832, 0.8193], ["O", 0.5618, 0.3004, 0.8514], ["Ti", 0.9259, 0.7191, 0.6885], ["Ti", 0.3445, 0.4303, 0.616], ["Ti", 0.3728, 0.8252, 0.9214], ["O", 0.9792, 0.766, 0.7451], ["Ti", 0.6441, 0.6089, 0.5388], ["O", 0.318, 0.6003, 0.5226], ["O", 0.2267, 0.1555, 0.7724], ["O", 0.9938, 0.0688, 0.7173], ["O", 0.5291, 0.645, 0.6687], ["Ti", 0.2469, 0.8794, 0.6839], ["O", 0.0006, 0.2453, 0.945], ["O", 0.1553, 0.6783, 0.7898], ["O", 0.839, 0.1947, 0.6918], ["O", 0.6918, 0.5517, 0.8722], ["O", 0.2932, 0.9299, 0.8074], ["O", 0.0498, 0.714, 0.9569], ["O", 0.8527, 0.9225, 0.4784], ["Ti", 0.417, 0.3574, 0.9325], ["Ti", 0.2494, 0.2794, 0.7419], ["O", 0.9097, 0.8908, 0.6921], ["O", 0.5853, 0.8631, 0.6254], ["O", 0.0886, 0.9255, 0.5835], ["O", 0.1574, 0.4702, 0.744], ["O", 0.8384, 0.9686, 0.769], ["O", 0.1132, 0.6088, 0.8833], ["O", 0.6754, 0.326, 0.5344], ["O", 0.5612, 0.6604, 0.5815], ["Ti", 0.7676, 0.0334, 0.5123], ["O", 0.3215, 0.8071, 0.7385], ["Ti", 0.3559, 0.9302, 0.5458], ["O", 0.3605, 0.2364, 0.7069], ["O", 0.5541, 0.6654, 0.7459], ["O", 0.2861, 0.4934, 0.933], ["Ti", 0.1978, 0.6124, 0.6491], ["O", 0.2948, 0.6072, 0.6921], ["O", 0.1965, 0.4496, 0.6426], ["O", 0.1222, 0.2448, 0.5005], ["O", 0.0596, 0.9168, 0.8005], ["O", 0.2359, 0.8139, 0.5275], ["O", 0.1857, 0.4677, 0.8369], ["N", 0.7093, 0.4727, 0.7184], ["O", 0.4658, 0.2128, 0.9438], ["O", 0.3809, 0.8034, 0.5829], ["O", 0.2756, 0.0583, 0.5696], ["O", 0.9078, 0.3718, 0.477], ["Ti", 0.0217, 0.725, 0.903], ["Ti", 0.0302, 0.4529, 0.7019], ["Ti", 0.4928, 0.7451, 0.622], ["Ti", 0.6506, 0.614, 0.7043], ["O", 0.5628, 0.4655, 0.8068], ["O", 0.9815, 0.0574, 0.6317], ["Ti", 0.5722, 0.1336, 0.8447], ["O", 0.3513, 0.342, 0.8787], ["O", 0.1206, 0.2115, 0.6048], ["O", 0.3279, 0.3684, 0.7829], ["Ti", 0.4646, 0.2621, 0.6656], ["Ti", 0.8782, 0.0408, 0.6695], ["O", 0.9266, 0.7483, 0.6317], ["Ti", 0.2662, 0.5638, 0.8831], ["Ti", 0.7859, 0.6938, 0.849], ["O", 0.1462, 0.9115, 0.7304], ["O", 0.6072, 0.1034, 0.9888], ["Ti", 0.0413, 0.9867, 0.851], ["O", 0.6781, 0.9218, 0.9485], ["O", 0.2263, 0.0127, 0.6545], ["O", 0.5225, 0.1351, 0.6272], ["Ti", 0.2754, 0.6942, 0.5632], ["N", 0.9475, 0.3514, 0.5667], ["O", 0.9457, 0.7087, 0.8362], ["O", 0.3323, 0.6012, 0.6115], ["Ti", 0.5532, 0.018, 0.9452], ["Ti", 0.2429, 0.4648, 0.5166], ["O", 0.3191, 0.7043, 0.8882], ["Ti", 0.4095, 0.1433, 0.5831], ["O", 0.8526, 0.8374, 0.9844], ["Ti", 0.7878, 0.3839, 0.5738], ["Ti", 0.5883, 0.6087, 0.923], ["N", 0.4031, 0.9286, 0.49], ["O", 0.4713, 0.6995, 0.9488]]}, "definitions": "The barrier for holes is the channel's valence edge less the insulator's, and that for electrons is the insulator's conduction edge less the channel's. By our own rule, the glass's valence edge passes over one filled level for every 20 anions, which in oxides usually puts it 0.2 to 0.7 eV under the highest, and with nitrogen can put it further. Its conduction edge passes over up to as many empty levels that are spread over fewer than ten atoms.", "run_times": ["r²SCAN and HSE06 on the channel's crystal in our DFT code (8 atoms): 279 s on 16 vCPUs (AMD EPYC).", "melt, quench and vibrations of the glass with PET-MAD, 6 runs (105 atoms): 2,280 to 2,873 s each on 4 vCPUs (AMD EPYC).", "r²SCAN relaxation of the glass in our DFT code, 6 runs (105 atoms): 161 to 489 s each on 16 vCPUs (AMD EPYC).", "levels of the glass in our DFT code, once with HSE06 and twice with dielectric-dependent PBE0, 6 runs (105 atoms): 326 to 529 s each on 16 vCPUs (AMD EPYC, Intel Xeon).", "melt and quench of the insulator on the channel with PET-MAD, 10 runs (245 atoms): 567 to 1,699 s each on 16 vCPUs (AMD EPYC, Intel Xeon).", "r²SCAN relaxation of the stack in our DFT code, 10 runs (245 atoms): 307 to 606 s each on 16 vCPUs (AMD EPYC, Intel Xeon)."]}